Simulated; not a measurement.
{"formula": "Ti2NbGa2", "space_group": "P4/mbm", "property": "plasma frequency and Fermi velocity", "method": {"name": "r²SCAN", "program": "The DFT code and BoltzTraP2 26.3.1", "known_error": "In our tests on 28 metals, its plasma frequencies missed the measured ones by 13% in the median and were mostly too high, most of all in the magnets Fe and FeSn, at 1.7 and 2.6 times the measured."}, "notes": ["BoltzTraP2 interpolated the bands from 1050 irreducible k-points. The sums over the Fermi surface are at 300 K, without spin–orbit coupling. The plasma frequency is Drude's, unscreened. All electrons are taken to have one mean free path λ, which isn't calculated. Correlations that make electrons heavier are left out.", "These are the figures of the magnetic order that is given, and can change much with that order."], "caution": "The crystal's structure or ground state is in some doubt; see the notes after the results.", "structure": {"cell": {"a": 6.999, "c": 3.337}, "sites": [["Ti", "4g", 0.1766, 0.6766, 0], ["Nb", "2b", 0, 0, 0.5], ["Ga", "4h", 0.3748, 0.8748, 0.5]], "relaxed_in": "r²SCAN", "starting_structure": "a calculated one from the Alexandria database"}, "values": {"plasma_frequency_eV": 3.36, "rms_fermi_velocity_1e5_m_per_s": 2.75, "resistivity_times_mean_free_path_1e-16_ohm_m2": 13.0, "lowest_plasma_frequency_eV": 2.74, "highest_plasma_frequency_eV": 4.34, "resistivity_times_mean_free_path_along_best_axis_1e-16_ohm_m2": 8.13, "resistivity_times_mean_free_path_along_worst_axis_1e-16_ohm_m2": 18.7}, "ground_state": {"method": "r²SCAN", "program": "dft", "energy_above_hull_meV_per_atom": 60, "magnetic_order": "antiferromagnetic", "kind_of_order_is_decided_in_this_method": false}, "notes_on_the_results": {"notes": ["The plasma frequency is 2.74 eV in the ab plane and 4.34 along c, with a root mean square of 3.36. On their own k-mesh, these sums have 0.93 states per eV and atom at the Fermi level.", "The resistivity times λ is 18.7 × 10⁻¹⁶ Ω m² in the ab plane and 8.13 along c, with a harmonic mean of 13.0.", "The remaining notes are on the crystal's structure and ground state.", "The magnetic order is undecided, since the lowest states are too close to rank with confidence. DFT often gives a metal weak moments that the real one lacks, so this one's may not be real."]}, "run_times": {"this_property": ["r²SCAN single point with band energies, 10 runs (20 atoms, 250 k-points, spin-polarised): from 47 s (bands at 36 k-points) to 2.3 min (bands at 525 k-points) on 16 vCPUs (AMD EPYC), summing to 17 min.", "BoltzTraP2, band interpolation and Boltzmann transport, 5 runs (20 atoms, 30 bands): from 4 s (36 irreducible k-points) to 25 s (1,050 irreducible k-points) on 4 vCPUs (AMD EPYC), summing to 50 s.", "Together these used 4.5 vCPU-hours."]}}